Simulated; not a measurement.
{"formula": "BaBiGaO4", "space_group": "P2_1/m", "property": "band gap", "method": {"name": "HSE06, without phonons or spin–orbit coupling, but for the values that name the coupling", "program": "dft", "known_error": "In our tests on crystals other than halides to which it gave 4 to 6 eV, HSE06 missed 14 measured band gaps by 0.4 eV on average, nearly always too narrow, and 28 edges of absorption by as much, either way."}, "notes": ["HSE06's band edges were sought on its k-mesh, at points where the ground state's bands lie at or near their edges, and where its own levels pointed to a narrower gap. So a place that symmetry doesn't fix is usually taken from those bands, and is only rough.", "The change that spin–orbit coupling makes to the gap is from HSE06 made self-consistent with it.", "Coordinates of k are in the reciprocal axes of the conventional cell."], "values": {"band_gap_eV": 4.12, "gap_type": "indirect", "valence_top_at": "near k = (0.3, 0, −0.26)", "conduction_bottom_at": "near k = (0.5, 0.36, −0.47)", "least_direct_gap_eV": 4.15, "least_direct_gap_at": "near k = (0.5, 0.34, −0.46)", "band_gap_with_spin_orbit_eV": 3.98, "gap_type_with_spin_orbit": "indirect, but nearly direct", "least_direct_gap_with_spin_orbit_eV": 4.01}, "structure": {"cell": {"a": 6.38, "b": 5.848, "c": 7.489, "beta": 115.08}, "sites": [["Ba", "2e", 0.2052, 0.25, 0.4677], ["Bi", "2e", 0.3069, 0.25, 0.0352], ["Ga", "2e", 0.78, 0.25, 0.7963], ["O", "2e", 0.9565, 0.25, 0.6596], ["O", "2e", 0.9906, 0.25, 0.061], ["O", "4f", 0.4229, 0.5044, 0.2578]], "relaxed_in": "r²SCAN", "starting_structure": "a calculated one from the Alexandria database"}, "ground_state": {"method": "r²SCAN", "program": "dft", "energy_above_hull_meV_per_atom": 70, "band_gap_eV": 3.34, "band_gap_with_spin_orbit_eV": 3.2, "magnetic_order": "none"}, "run_times": {"this_property": ["HSE06 single point with band energies, 2 runs (14 atoms): 15 s (24 k-points, bands at 7 k-points) and 15 s (20 k-points, bands at 4 k-points) on 16 vCPUs (AMD EPYC).", "HSE06+SOC single point with band energies (14 atoms, 20 k-points, bands at 4 k-points): 73 s on 16 vCPUs (AMD EPYC).", "Together these used 27 vCPU-minutes."]}}